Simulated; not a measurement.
{"formula": "LaRh2Zn2B", "space_group": "P4/mmm", "property": "orbital make-up of the electronic states", "method": {"name": "r²SCAN, with Löwdin's projections of the states", "program": "our DFT code", "known_error": "In our tests on 61 crystals, our DFT code and VASP agreed within 0.05 eV on a centre and 1 point on a share nine times in ten, but another choice of orbitals often changes a share by 10 to 60% of itself, and typically moves a centre by 0.1 eV, or by 0.3 for an early metal's d and 0.7 for a metal's p."}, "notes": ["Our DFT code projects the states on free atoms' orbitals, made orthogonal by Löwdin's method, and our own script averages over energy, so counts and shares are approximate.", "A shell's centre is the mean energy of the middle 80% of its filled states, over all its element's atoms, and its marks are the means around their 10% and 90% points. Its count includes its share of the bonds, so a formally empty shell has one too.", "In our tests against measurement (in arXiv:1505.05245 and arXiv:2007.11150), r²SCAN put the d states of Zn and Cd 1.6 to 3.2 eV too high.", "Energies are from the Fermi level, and states are counted down to −12 eV, or −17 for La 5d, Zn 3d and B 2p. A shell may have gaps between its marks, so its centre is a mean and needn't be a level. Weight in a distant band can pull a mark far out, and the centre too.", "Densities of states are of both spins, and are converged to about 5%, except beside narrow peaks and in dips. Those at the Fermi level are averaged over about 0.1 eV, so beside a steep edge they take in its tail.", "The rest of the states lies in shells that aren't named, such as most elements' outer s, or in no orbital, as between the atoms. Most metals' empty p shells aren't projected on, so their neighbours' counts and shares take in part of that weight.", "The d shell of La is wide enough to take in part of the neighbours' states, so its weight in the filled states and at the Fermi level can be too high.", "The f shell of La is empty in the free atom, so its count is mixed in from other states, and its weight in the filled states and at the Fermi level depends much on the projection."], "values": {"filled_shells": {"La 5d": {"electrons_per_atom": 2.4, "centre_eV": -2.53, "lower_mark_eV": -6.4, "upper_mark_eV": -0.3}, "La 4f": {"electrons_per_atom": 0.2, "centre_eV": -1.83, "lower_mark_eV": -5.6, "upper_mark_eV": -0.2}, "Rh 4d": {"electrons_per_atom": 8.4, "centre_eV": -3.12, "lower_mark_eV": -5.8, "upper_mark_eV": -1.6}, "Zn 3d": {"electrons_per_atom": 9.9, "centre_eV": -7.3, "lower_mark_eV": -7.6, "upper_mark_eV": -6.9}, "B 2p": {"electrons_per_atom": 2.4, "centre_eV": -3.93, "lower_mark_eV": -6.4, "upper_mark_eV": -1.0}}, "states_at_the_fermi_level_per_eV_per_atom": 0.25, "mean_states_per_eV_per_atom_in_ranges_from_the_fermi_level": {"−1.5 to 0 eV": 0.37, "−0.3 to 0 eV": 0.4, "0 to 0.3 eV": 0.2, "0 to 1.5 eV": 0.61}, "shares_at_the_fermi_level_percent": {"La 5d": 34, "Rh 4d": 29, "B 2p": 6, "La 4f": 4, "Zn 3d": 1, "the rest": 27}, "states_at_the_fermi_level_per_eV_per_atom_of_its_element": {"La 5d": 0.5, "La 4f": 0.053, "Rh 4d": 0.22, "Zn 3d": 0.007, "B 2p": 0.09}}, "structure": {"cell": {"a": 4.133, "c": 5.755}, "sites": [["La", "1a", 0, 0, 0], ["Rh", "2e", 0, 0.5, 0.5], ["Zn", "2h", 0.5, 0.5, 0.2267], ["B", "1b", 0, 0, 0.5]], "relaxed_in": "r²SCAN", "starting_structure": "a calculated one from the Alexandria database"}, "ground_state": {"method": "r²SCAN", "program": "our DFT code", "energy_above_hull_meV_per_atom": 50, "magnetic_order": "none"}, "notes_on_the_results": {"notes": ["Within 1.5 eV of the Fermi level the density of states, per eV and atom and averaged over about 0.1 eV, is highest (1.01) at +0.70 eV. It stays above half of that from +0.38 to +1.48 eV. Within 1.5 eV of the Fermi level it is lowest (0.17) at −0.95 eV."]}, "run_times": {"this_property": ["Our DFT code, r²SCAN single point with density of states (6 atoms, 486 k-points, 3,072-point k-mesh for the density of states): 23 s on 4 vCPUs (AMD EPYC)."]}}